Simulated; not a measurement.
{"formula": "Ba2BN2F", "space_group": "Pnma", "property": "point defect", "of": {"defect": "Nd on Ba's site", "site": ["Ba", "4c", 0.0287, 0.25, 0.1654]}, "method": {"name": "HSE06 supercell at one k-point, with the atoms held where r²SCAN left them after a search in PBEsol, and corrected for its size, with the 4f electrons of Nd held in the core, as many as Nd³⁺ has", "program": "VASP 6.6.1, with our DFT code for the band gap and the permittivities, and pydefect 0.10.1 for the correction", "known_error": "This sort of defect wasn't checked systematically, but donors' levels deeper than 0.1 eV were 0.3 eV from measured ones on average, and anion vacancies' 0.5 eV; any level at which the 4f shell of Nd gains or loses an electron is missing, and so is any charge that needs one."}, "notes": ["Charges from +1 to −1 were calculated, in a supercell of 72 atoms whose images lie 10.5 Å apart. There, at one mean-value k-point, away from Γ, VASP relaxed twelve defect structures with PBEsol, and then, with r²SCAN, the best at each charge that the defect held. A relaxation stops, often at its first step in the second functional, once it is predicted to gain under 4 meV more in the first or 8 meV in the second, and that gain is counted. One that runs out of steps may have up to 50 meV left. The size correction (after Kumagai and Oba) uses a static permittivity of 12.8 to 13.0 by axis. Of two sites it is on the one that is lowest at a charge of +1, by 0.39 eV in PBEsol. Its other charges were started only there, and on another site its levels may differ.", "The 4f electrons of Nd are held in the core, so any band edge, level or trapping that they would bring is left out.", "This Nd has its usual valence at a charge of +1, so at −1 the last electrons may be trapped on the host's atoms beside it. Only the nearest neighbours are listed, so longer bonds may be left out.", "The remaining notes are on the crystal's structure and ground state.", "The gap in r²SCAN is typically 20 to 30% too narrow, by our tests."], "caution": "Some of these results are doubtful; see the notes after them.", "structure": {"cell": {"a": 10.607, "b": 4.192, "c": 10.536}, "sites": [["Ba", "4c", 0.0287, 0.25, 0.1654], ["Ba", "4c", 0.1777, 0.25, 0.5144], ["B", "4c", 0.2226, 0.25, 0.8299], ["N", "4c", 0.1422, 0.25, 0.9293], ["N", "4c", 0.3111, 0.25, 0.7397], ["F", "4c", 0.4495, 0.25, 0.0949]], "relaxed_in": "r²SCAN", "starting_structure": "a guess, made by putting other elements into another crystal's structure, and relaxing or resizing it with learned potentials"}, "values": {"host_band_gap_eV": 3.69, "stable_charges": null, "transition_levels": [{"charges": "+1/-1", "above_valence_band_eV": null, "below_conduction_band_eV": null}]}, "ground_state": {"method": "r²SCAN", "program": "our DFT code", "energy_above_hull_meV_per_atom": 0, "magnetic_order": "none"}, "notes_on_the_results": {"notes": ["VASP then ran HSE06 on two of the defect's structures and on the perfect cell, with the atoms held. Those are the states that were stable in r²SCAN or might become so, and the hybrid hasn't tested any other charge. The valence-band top is the perfect cell's highest level, moved by r²SCAN's step from its k-point to the true top, and the gap of 3.7 eV is HSE06's by our DFT code.", "As the Fermi level rises through the gap, the defect's charge seems to go from +1 to −1. (+1/−1) isn't settled: at a charge of 0, the search for a trapped electron found only one that has at most a quarter of its orbital on any one atom, and whose depth this method can't give. Such a carrier can still be a small polaron that one atom shares with its neighbours. By r²SCAN or r²SCAN+rVV10, with the self-interaction taken out, most that we examined had over two thirds of their orbital on seven atoms. Whatever that state's energy, the charges +1 and −1 cross 3.59 eV above the valence-band top and 0.10 eV below the conduction-band bottom, so the donor level is at least that deep. The charge of −1 may not be stable at all, since the state at a charge of 0 may lie lower.", "Counting from the valence-band top, the study from r²SCAN's energies, in the same gap, has (+1/−1) unsettled at 3.51 eV. Not all of that study's levels are settled.", "At a charge of +1, it has 5 N at 2.44 to 2.59 Å and 1 F at 2.48 Å, where Ba had 1 F at 2.66 Å and 5 N at 2.76 to 2.95 Å. At a charge of −1, it has 5 N at 2.51 to 2.79 Å, 1 F at 2.51 Å and 1 B at 2.84 Å, where Ba had 1 F at 2.66 Å and 5 N at 2.76 to 2.95 Å.", "HSE06 often makes so wide a gap too narrow, by a few tenths of an eV or, in the widest, by over 2 eV, so levels may lie further from one edge or both than is given, and one just inside the true gap may be missed."]}, "run_times": {"this_property": ["Our DFT code, r²SCAN single point (24 atoms, 24 k-points): 17 s on 4 vCPUs (AMD EPYC).", "Our DFT code, HSE06 single point with band energies (24 atoms, 32 k-points, bands at 1 k-point): 1.7 min on 32 vCPUs (AMD EPYC).", "Our DFT code, r²SCAN single point with band energies (24 atoms, 63 k-points, bands at 4 k-points): 26 s on 4 vCPUs (AMD EPYC).", "Our DFT code, r²SCAN DFPT Γ-point phonons, permittivity and Born charges with their ground state (24 atoms, 32 k-points, further k-points of its own for the field's response): 66 s on 16 vCPUs (AMD EPYC).", "pydefect, finite-size charge corrections, 22 runs: 2 to 5 s each on 4 vCPUs (AMD EPYC), summing to 64 s.", "Its runs, timed or not, include those on the perfect crystal, and the semilocal search for the defect's structures."]}}